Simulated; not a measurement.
{"formula": "V3GeN", "space_group": "Cmcm", "property": "Raman spectrum", "method": {"name": "harmonic modes at Γ, from force constants by perturbation theory in r²SCAN", "program": "The DFT code, with our own scripts for the modes and their symmetries", "known_error": "In our tests on 8 metals, half of 23 measured Raman lines were met within 2.1%, but three were 13 to 15% off."}, "notes": ["The lines' areas aren't calculated.", "The k-points can move a metal's low modes far: in our tests a denser mesh raised one by half in one metal, and made a large imaginary one real in another.", "Wavevectors q are in the reciprocal axes of the conventional cell."], "caution": "Some of these results are doubtful; see the notes after them.", "values": {"lines_allowed_by_symmetry": 12, "strongest_line_cm-1": null, "strongest_line_percent_of_area": null, "strongest_line_efficiency_1e-9_per_cm_per_sr": null, "total_efficiency_1e-9_per_cm_per_sr": null, "lines": [{"frequency_cm-1": 140, "symmetry": "Ag", "kinetic_energy_and_motion": "V 54%, Ge 46%"}, {"frequency_cm-1": 152, "symmetry": "B1g", "kinetic_energy_and_motion": "Ge 69%, V 31%"}, {"frequency_cm-1": 168, "symmetry": "B3g", "kinetic_energy_and_motion": "V 52%, Ge 48%"}, {"frequency_cm-1": 204, "symmetry": "B3g", "kinetic_energy_and_motion": "V 89%"}, {"frequency_cm-1": 214, "symmetry": "Ag", "kinetic_energy_and_motion": "V 80%, Ge 20%"}, {"frequency_cm-1": 215, "symmetry": "B1g", "kinetic_energy_and_motion": "V 100%"}, {"frequency_cm-1": 227, "symmetry": "B2g", "kinetic_energy_and_motion": "V 100%"}, {"frequency_cm-1": 239, "symmetry": "B1g", "kinetic_energy_and_motion": "V 69%, Ge 31%"}, {"frequency_cm-1": 269, "symmetry": "Ag", "kinetic_energy_and_motion": "V 80%, Ge 20%"}, {"frequency_cm-1": 285, "symmetry": "B3g", "kinetic_energy_and_motion": "V 62%, Ge 38%"}, {"frequency_cm-1": 320, "symmetry": "Ag", "kinetic_energy_and_motion": "V 87%"}, {"frequency_cm-1": 369, "symmetry": "B3g", "kinetic_energy_and_motion": "V 96%"}], "optical_modes_by_where_symmetry_allows_them": {"Raman": "4Ag + 3B1g + B2g + 4B3g", "infrared": "5B1u + 5B2u + 3B3u", "neither Raman nor infrared": "2Au"}}, "structure": {"cell": {"a": 3.031, "b": 10.037, "c": 7.709}, "sites": [["V", "4c", 0, 0.0359, 0.25], ["V", "8f", 0, 0.3734, 0.0459], ["Ge", "4c", 0, 0.7421, 0.25], ["N", "4a", 0, 0, 0]], "relaxed_in": "r²SCAN", "starting_structure": "a calculated one from the Materials Project"}, "ground_state": {"method": "r²SCAN", "program": "dft", "energy_above_hull_meV_per_atom": 15, "magnetic_order": "none"}, "notes_on_the_results": {"notes": ["In r²SCAN the crystal has no gap, so any laser would be in resonance.", "Its harmonic spectrum, by frozen waves, has a mode of 88i cm⁻¹ at q = (1/2, 1/2, 0), so the crystal may distort at 0 K, and all of this is for the undistorted structure."]}, "run_times": {"this_property": ["r²SCAN DFPT Γ-point phonons with their ground state (10 atoms, 800 k-points): 19 min on 16 vCPUs (AMD EPYC)."]}}